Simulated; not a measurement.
{"formula": "CsCr5S8", "space_group": "C2/m", "property": "magnetic ordering temperature, exchange couplings and magnons", "method": {"name": "r²SCAN fit to collinear orders' energies, with a classical Monte Carlo", "program": "The DFT code and UppASD 6.0.2", "known_error": "On insulators in our tests, it came within a quarter of the measured ordering temperature for 8 of 17, and was mostly too high."}, "notes": ["The couplings are from the energies of collinear orders, with the relaxed crystal held. 24 runs were made, in cells of up to 28 atoms. The k-meshes have 16 to 40 points.", "The magnons are from linear spin-wave theory without anisotropy.", "The Curie–Weiss temperature is much rougher than an ordering temperature, and can have the wrong sign where couplings compete.", "A coupling's neighbours are the number of such pairs that an atom of its first site has, on average.", "The model lacks the coupling between spins two steps apart along a row of neighbours that repeats every 3.52 Å. Where other fits of ours had such a coupling, it made 23 of 149 otherwise stable orders unstable, so a spiral isn't ruled out for the crystal.", "With the same couplings, quantum spins S would have mean-field and Curie–Weiss temperatures (S + 1)/S times as large as these classical ones.", "For Cr, Mn, Fe and Ni, r²SCAN's couplings are about 1.2 to 2.2 times too strong (judging by Alaei et al., arXiv:2504.15764). Classical spins order too low, which partly hides that in the temperature.", "An element's sites are numbered as they come in the structure.", "The remaining notes are on the crystal's structure and ground state.", "r²SCAN can choose the wrong magnetic order, or give one to a crystal that really has none."], "caution": "The crystal's structure or ground state is in some doubt; see the notes after the results.", "values": {"neel_temperature_K": 124, "mean_field_temperature_K": 295, "curie_weiss_temperature_K": 93, "model_keeps_the_order": true, "magnon_bandwidth_meV": 74, "fastest_magnon_speed_km_per_s": 7.3, "slowest_magnon_speed_km_per_s": 3.1, "mean_spins_with_what_they_induce_μB": {"Cr1": 3.0, "Cr2": 3.0, "Cr3": 3.0}, "chief_couplings": [{"pair": "Cr2–Cr3", "distance_Å": 2.96, "neighbours": 1, "spins": "opposed", "J_meV": -25.6}, {"pair": "Cr2–Cr3", "distance_Å": 4.5, "neighbours": 2, "spins": "parallel", "J_meV": 1.8}, {"pair": "Cr2–Cr3", "distance_Å": 4.6, "neighbours": 2, "spins": "opposed", "J_meV": 1.4}, {"pair": "Cr1–Cr2", "distance_Å": 3.44, "neighbours": 4, "spins": "parallel", "J_meV": 7.7}, {"pair": "Cr1–Cr2", "distance_Å": 6.08, "neighbours": 2, "spins": "opposed", "J_meV": -2.1}, {"pair": "Cr3–Cr3", "distance_Å": 3.44, "neighbours": 2, "spins": "parallel", "J_meV": 17.2}, {"pair": "Cr3–Cr3", "distance_Å": 3.52, "neighbours": 2, "spins": "parallel", "J_meV": 12.1}, {"pair": "Cr1–Cr1", "distance_Å": 3.52, "neighbours": 2, "spins": "parallel", "J_meV": -1.0}, {"pair": "Cr2–Cr2", "distance_Å": 3.52, "neighbours": 2, "spins": "parallel", "J_meV": 12.2}, {"pair": "Cr2–Cr2", "distance_Å": 3.59, "neighbours": 2, "spins": "opposed", "J_meV": -3.3}, {"pair": "Cr2–Cr2", "distance_Å": 5.92, "neighbours": 1, "spins": "parallel", "J_meV": -6.2}, {"pair": "Cr1–Cr3", "distance_Å": 4.45, "neighbours": 4, "spins": "opposed", "J_meV": 0.6}]}, "structure": {"cell": {"a": 18.07, "b": 3.516, "c": 8.819, "beta": 105.23}, "sites": [["Cs", "2a", 0, 0, 0], ["Cr", "2d", 0, 0.5, 0.5], ["Cr", "4i", 0.1617, 0, 0.4847], ["Cr", "4i", 0.2055, 0, 0.833], ["S", "4i", 0.0762, 0, 0.6494], ["S", "4i", 0.2597, 0, 0.3403], ["S", "4i", 0.3269, 0, 0.0164], ["S", "4i", 0.4106, 0, 0.6599]], "relaxed_in": "r²SCAN", "starting_structure": "a measured one from the Crystallography Open Database"}, "ground_state": {"method": "r²SCAN", "program": "dft", "energy_above_hull_meV_per_atom": 0, "magnetic_order": "antiferromagnetic"}, "notes_on_the_results": {"notes": ["They are fitted to E = −Σ J e·e over pairs of unit vectors, so a positive J favours parallel spins. There are 16 couplings, out to 6.7 Å, which take in those of longer bonds. Of the couplings, 4 are too small to tell from none, and taken as none. The fit has no separate term for 3 bonds within that reach. The fit misses the energies by 0.20 meV per spin, where those energies span 54 meV per spin.", "All of one atom's couplings add up to: Cr1 +30.4, Cr2 +68.7, Cr3 +83.7 meV. In such a sum each counts as positive where it favours this order. In the model, parallel spins lie 21 meV per spin above this order, with the structure held.", "In the model this order is stable against every small turn, so no spiral, canting or other order lies lower.", "The remaining notes are on the crystal's structure and ground state.", "Learned potentials relaxed some other structures of this formula and put them higher, and DFT didn't calculate them, so one may still be lower.", "Without a U, the gap in r²SCAN of a compound with moments on an open d shell can be several times too narrow."]}, "run_times": {"this_property": ["r²SCAN single point, 19 runs (28 atoms, spin-polarised): from 8 s (16 k-points) to 26 s (24 k-points) on 16 vCPUs (AMD EPYC), summing to 4.7 min.", "r²SCAN single point, 5 runs (14 atoms, 40 k-points, spin-polarised): 15 to 22 s each on 4 vCPUs (AMD EPYC), summing to 85 s.", "UppASD, classical Heisenberg Monte Carlo temperature scan with the model's ground state and spin waves (10 spins and 60 couplings per cell, supercells of some thousands of spins): 61 s on 16 vCPUs (AMD EPYC).", "Together these used 97 vCPU-minutes."]}}